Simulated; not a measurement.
{"formula": "BiSiTe3", "space_group": "R-3", "property": "relaxed structure and formation energy", "method": {"name": "r²SCAN+rVV10", "program": "dft", "known_error": "On layered crystals in our tests, it missed measured formation enthalpies by 0.08 eV per atom and volumes by 1.9% on average. Its competing phases and elements may have used any of our builds. Put on one zero, their energies agreed within 0.13 meV per atom in nine of ten, but about one magnetic run in fifty ended in another state."}, "notes": ["A learned potential took the relaxation's first steps, and DFT finished it. No distortion of lower symmetry was looked for, except any that an order of spins or orbitals brings, so the crystal may be unstable against one.", "The values with spin–orbit coupling rest on a further run, with no atom moved. All the others leave it out. In our tests on four compounds of Pb, formation energies lay 0.12 eV per atom below measured enthalpies on average without the coupling, and 0.03 below with it.", "The hull is built from a list of measured and predicted phases of these elements, in the same method. Most of those were relaxed by a learned potential and then loosely by DFT, which in a few left the potential's cell as it was.", "Without spin–orbit coupling, which lowers free atoms of Tl, Pb, Bi and Po, the cohesive energy is too high.", "The formation energy is relative to rhombohedral Bi, diamond Si and trigonal Te.", "Our list of phases has no other structure of this formula, so none was compared.", "Its two gaps alone don't show whether spin–orbit coupling has inverted the bands.", "Without spin–orbit coupling, the gap in r²SCAN+rVV10 of a compound of Pb, Bi or Po can be far wider than the real one, as it is in PbTe and Bi₂Te₃.", "With spin–orbit coupling a gap in r²SCAN+rVV10 is usually too narrow, unless the bands are inverted, so it needn't be nearer the real one than the gap without."], "structure": {"cell": {"a": 7.302, "c": 21.84}, "sites": [["Bi", "6c", 0, 0, 0.1671], ["Si", "6c", 0, 0, 0.4471], ["Te", "18f", 0.002, 0.3272, 0.591]], "relaxed_in": "r²SCAN+rVV10", "before_relaxation": {"source": "a calculated one from the Open Quantum Materials Database", "space_group": "R-3", "cell": {"a": 7.385, "c": 22.36}, "sites": [["Bi", "6c", 0, 0, 0.167], ["Si", "6c", 0, 0, 0.4481], ["Te", "18f", 0.0017, 0.3261, 0.5893]]}}, "values": {"formation_energy_eV_per_atom": -0.221, "energy_above_hull_meV_per_atom": 0, "cohesive_energy_eV_per_atom": 3.2, "band_gap_eV": 1.02, "gap_is_direct": true, "least_direct_gap_eV": 1.02, "density_g_per_cm3": 6.12, "volume_Å3_per_atom": 33.61, "magnetic_order": "none", "formation_energy_with_spin_orbit_eV_per_atom": -0.176, "band_gap_with_spin_orbit_eV": 0.29, "least_direct_gap_with_spin_orbit_eV": 0.29, "dimensions_of_bonding": 2, "is_polar": false, "nearest_neighbours_Å": {"Si–Si": 2.31, "Si–Te": 2.52, "Bi–Te": 3.16}, "neighbours": {"Bi": "6 Te (3 at 3.16 and 3 at 3.17 Å) [BiTe₆ octahedron, angles 84 to 96°]", "Si": "1 Si at 2.31 Å and 3 Te at 2.52 Å [SiTe₃, with angles of 110°]", "Te": "1 Si at 2.52 Å and 2 Bi at 3.16 and 3.17 Å"}, "lowest_mixture_of_other_formulas": [{"formula": "Bi2Te3", "space_group": "R-3m", "share_of_atoms": 0.5, "formation_energy_eV_per_atom": -0.268, "structure_is_from": "the Materials Project"}, {"formula": "Si2Te3", "space_group": "P1", "share_of_atoms": 0.5, "formation_energy_eV_per_atom": -0.097, "structure_is_from": "our own calculations"}], "energy_above_that_mixture_meV_per_atom": -39}, "measured": ["Measured: band gap 0.25 eV (infrared absorption edge)."], "notes_on_the_results": {"notes": ["Through its 6 Te, Bi shares edges with 3 Bi, and corners with 6 Si. Through its 3 Te, Si shares corners with 6 Bi.", "The strongest bonds, judged by their lengths, form layers, and the shortest contact between those is Te–Te at 4.09 Å.", "No moments survive from a start with parallel spins.", "The band gap is direct, at the zone-boundary point k = (0, 0, 1.5). Here k is in the reciprocal axes of the conventional cell."]}, "run_times": {"relaxation_and_ground_state": ["The learned potential PET-MAD, first guess at the structure, which DFT may not use (10 atoms): 10 s on 4 vCPUs (AMD EPYC).", "r²SCAN+rVV10 single point, 2 runs (10 atoms, 25 k-points): 6 s and 11 s (spin-polarised) on 4 vCPUs (AMD EPYC).", "r²SCAN+rVV10 relaxation (10 atoms, 25 k-points, 8 steps): 19 s on 4 vCPUs (AMD EPYC).", "r²SCAN+rVV10 relaxation (10 atoms, 5×5×5 k-mesh, 2 steps): 7 s on 16 vCPUs (AMD EPYC).", "r²SCAN+rVV10 single point with band energies (10 atoms, 32 k-points, bands at 51 k-points): 7 s on 16 vCPUs (AMD EPYC).", "r²SCAN+rVV10 single point with band energies (10 atoms, 32 k-points, bands at 4 k-points): 6 s on 4 vCPUs (AMD EPYC).", "r²SCAN+rVV10+SOC single point with band energies, 2 runs (10 atoms, 25 k-points): 8 s (bands at 9 k-points) and 8 s (with a search for the band edges over many further k-points) on 16 vCPUs (AMD EPYC).", "Together these used 11 vCPU-minutes."]}}